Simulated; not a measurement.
{"formula": "LuAm2TaO6", "space_group": "P2_1/c", "property": "relaxed structure and formation energy", "method": {"name": "r²SCAN", "program": "dft", "known_error": "On compounds of Pa to Cm in our tests, with or without rVV10, it missed over 50 measured formation enthalpies by 0.07 to 0.08 eV per atom and 147 volumes by 2.2% on average."}, "notes": ["DFT took every step of the relaxation. No distortion of lower symmetry was looked for, except any that an order of spins or orbitals brings, so the crystal may be unstable against one.", "The values with spin–orbit coupling rest on a further run, with no atom moved and the spins started along c. All the others leave it out. With Pa to Cm we haven't tested the coupling's effect on the formation energy against measurement, and it can differ much between functionals and between programs.", "The hull is built from a list of measured and predicted phases of these elements, in the same method. Most of those were relaxed by a learned potential and then loosely by DFT, which in a few left the potential's cell as it was.", "In our tests the cohesive energies of 22 transition metals missed by 0.4 eV per atom on average, and a compound carries its elements' errors in proportion.", "In our tests the cohesive energies of Th to Cm missed by up to 1 eV per atom.", "The density takes Am's mass number as 243.", "A label such as O1 counts that element's sites, in the structure's order.", "Rough estimates, from structures that learned potentials relaxed, put some other structures of this formula higher, and DFT didn't calculate them.", "Nearly all the compounds of Am from which the hull is built are copies of like elements' compounds, so a missing competing phase is likelier than usual.", "A partly filled 5f shell has several states in r²SCAN, and a calculation can end in one that is up to 0.1 eV per atom above the lowest, with another gap and another ranking of the magnetic orders. In our tests against measurement, r²SCAN bound trivalent americium too weakly, by about 0.8 eV for each Am atom, and tetravalent by 0.4. So it can make americium divalent where it really isn't.", "The moments on americium are the spins alone, without the orbital moment. In trivalent americium, the usual kind, the orbital moment cancels the spin, so americium may really have no moment.", "Americium has no stable isotope, so this crystal is radioactive.", "Its two gaps alone don't show whether spin–orbit coupling has inverted the bands.", "With spin–orbit coupling a gap in r²SCAN is usually too narrow, unless the bands are inverted, so it needn't be nearer the real one than the gap without.", "r²SCAN can choose the wrong magnetic order, or give one to a crystal that really has none."], "values": {"formation_energy_eV_per_atom": -3.321, "energy_above_hull_meV_per_atom": 0, "cohesive_energy_eV_per_atom": 6.71, "band_gap_eV": 0.62, "gap_is_direct": false, "least_direct_gap_eV": 0.69, "density_g_per_cm3": 11.37, "volume_Å3_per_atom": 13.7, "magnetic_order": "antiferromagnetic", "kind_of_order_is_decided_in_this_method": true, "net_moment_μB_per_formula_unit": 0.0, "formation_energy_with_spin_orbit_eV_per_atom": -3.29, "band_gap_with_spin_orbit_eV": 0.19, "dimensions_of_bonding": 3, "is_polar": false, "nearest_neighbours_Å": {"Ta–O": 2.01, "Lu–O": 2.2, "Am–O": 2.47}, "neighbours": {"Lu": "6 O (2 at 2.20 and 4 at 2.21 Å) [LuO₆ octahedron]", "Am": "8 O at 2.47 to 2.95 Å [2 more O at 3.33 to 3.36 Å]", "Ta": "6 O at 2.01 Å [TaO₆ octahedron]", "O1": "1 Ta at 2.01 Å, 1 Lu at 2.21 Å and 2 Am at 2.47 and 2.61 Å", "O2": "1 Ta at 2.01 Å, 1 Lu at 2.20 Å and 3 Am (1 at 2.51, 1 at 2.68 and 1 at 2.95 Å)", "O3": "1 Ta at 2.01 Å, 1 Lu at 2.21 Å and 3 Am (1 at 2.51, 1 at 2.67 and 1 at 2.94 Å)"}, "shortest_distances_of_other_pairs_Å": {"Am–Ta": 3.36, "Lu–Am": 3.36, "Am–Am": 3.99}, "lowest_mixture_of_other_formulas": [{"formula": "Am3TaO7", "space_group": "Cmcm", "share_of_atoms": 0.55, "formation_energy_eV_per_atom": -3.294, "structure_is_by_analogy": true}, {"formula": "Lu2O3", "space_group": "Ia-3", "share_of_atoms": 0.25, "formation_energy_eV_per_atom": -3.86, "structure_is_from": "the Materials Project"}, {"formula": "Am3TaO6", "space_group": "P2_1/c", "share_of_atoms": 0.167, "formation_energy_eV_per_atom": -3.147, "structure_is_by_analogy": true}, {"formula": "Ta", "space_group": "P-42_1m", "share_of_atoms": 0.033, "formation_energy_eV_per_atom": -0.01, "lies_below_the_elements_reference": true, "structure_is_from": "the Materials Project"}], "energy_above_that_mixture_meV_per_atom": -20}, "structure": {"cell": {"a": 5.75, "b": 5.841, "c": 9.956, "beta": 124.94}, "sites": [["Lu", "2a", 0, 0, 0], ["Am", "4e", 0.2644, 0.0431, 0.7503], ["Ta", "2d", 0.5, 0, 0.5], ["O", "4e", 0.1731, 0.0225, 0.263], ["O", "4e", 0.2732, 0.7037, 0.0467], ["O", "4e", 0.3499, 0.226, 0.0504]], "relaxed_in": "r²SCAN", "before_relaxation": {"source": "a guess, made by putting other elements into another crystal's structure, with its cell estimated from like compounds, by learned potentials and a fit to DFT's volumes", "space_group": "P2_1/c", "cell": {"a": 5.711, "b": 5.813, "c": 9.918, "beta": 125.01}, "sites": [["Lu", "2a", 0, 0, 0], ["Am", "4e", 0.2612, 0.0411, 0.7498], ["Ta", "2d", 0.5, 0, 0.5], ["O", "4e", 0.1758, 0.0233, 0.2612], ["O", "4e", 0.2674, 0.7032, 0.0441], ["O", "4e", 0.3465, 0.2239, 0.0476]]}}, "notes_on_the_results": {"notes": ["Through its 6 O, Lu shares faces with 2 Am, edges with 4 Am, and corners with 2 Am and 6 Ta. Through its 8 O, Am shares faces with 1 Lu and 1 Ta, edges with 2 Lu, 4 Am and 2 Ta, and corners with 1 Lu, 6 Am and 1 Ta. Through its 6 O, Ta shares faces with 2 Am, edges with 4 Am, and corners with 6 Lu and 2 Am.", "The formation energy is relative to hcp Lu (ferromagnetic in r²SCAN, unlike the real metal; the moments lower that metal by about 25 meV per Lu atom), distorted double hcp Am (antiferromagnetic in r²SCAN, unlike the real metal), bcc Ta and O₂ molecules.", "The relaxed crystal is itself among the listed phases, one built by analogy with a form of Eu₂HoTaO₆.", "The band gap is indirect, from a point near k = (0, 0.48, 0.4) to Γ. The least direct gap lies at Γ. r²SCAN puts the filled 5f levels of americium too high and the empty ones too low, so the real gap may be much wider than r²SCAN's, as it was by 1.5 to 2 eV in our tests of three dioxides. Here k is in the reciprocal axes of the conventional cell."]}, "run_times": {"relaxation_and_ground_state": ["r²SCAN single point (20 atoms, 36 k-points, spin-polarised): 95 s on 4 vCPUs (Intel Xeon).", "r²SCAN single point, 17 runs (spin-polarised): from 27 s to 1.9 min (both of those: 20 atoms, 72 k-points, light settings) on 16 vCPUs, summing to 17 min.", "r²SCAN relaxation (20 atoms, 72 k-points, spin-polarised, 8 steps): 3.0 min on 16 vCPUs (Intel Xeon).", "r²SCAN single point with band energies, 3 runs (20 atoms, spin-polarised): from 76 s (48 k-points, bands at 14 k-points) to 3.6 min (150 k-points, bands at 161 k-points) on 16 vCPUs (Intel Xeon), summing to 6.9 min.", "r²SCAN+SOC single point with band energies, 2 runs (20 atoms, 48 k-points): 14 min (bands at 14 k-points) and 59 min (with a search for the band edges over many further k-points) on 16 vCPUs (Intel Xeon).", "Together these used 27 vCPU-hours."]}}